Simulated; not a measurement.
{"formula": "Nb3W3Mo2", "space_group": "Immm", "property": "orbital make-up of the electronic states", "method": {"name": "r²SCAN, with Löwdin's projections of the states", "program": "our DFT code", "known_error": "In our tests on 61 crystals, our DFT code and VASP agreed within 0.05 eV on a centre and 1 point on a share nine times in ten, but another choice of orbitals often changes a share by 10 to 60% of itself, and typically moves a centre by 0.1 eV, or by 0.3 for an early metal's d and 0.7 for a metal's p."}, "notes": ["Our DFT code projects the states on free atoms' orbitals, made orthogonal by Löwdin's method, and our own script averages over energy, so counts and shares are approximate.", "A shell's centre is the mean energy of the middle 80% of its filled states, over all its element's atoms, and its marks are the means around their 10% and 90% points. Its count includes its share of the bonds, so a formally empty shell has one too.", "Energies are from the Fermi level, and states are counted down to −17 eV. A shell may have gaps between its marks, so its centre is a mean and needn't be a level. Weight in a distant band can pull a mark far out, and the centre too.", "Densities of states are of both spins, and are converged to about 5%, except beside narrow peaks and in dips. Those at the Fermi level are averaged over about 0.1 eV, so beside a steep edge they take in its tail.", "The rest of the states lies in shells that aren't named, such as most elements' outer s, or in no orbital, as between the atoms. Most metals' empty p shells aren't projected on, so their neighbours' counts and shares take in part of that weight.", "These states are calculated without spin–orbit coupling, which would split W 5d."], "values": {"filled_shells": {"Nb 4d": {"electrons_per_atom": 4.2, "centre_eV": -2.23, "lower_mark_eV": -4.3, "upper_mark_eV": -0.6}, "W 5d": {"electrons_per_atom": 4.9, "centre_eV": -2.43, "lower_mark_eV": -4.2, "upper_mark_eV": -0.8}, "Mo 4d": {"electrons_per_atom": 5.2, "centre_eV": -2.38, "lower_mark_eV": -4.2, "upper_mark_eV": -0.8}}, "states_at_the_fermi_level_per_eV_per_atom": 0.46, "mean_states_per_eV_per_atom_in_ranges_from_the_fermi_level": {"−1.5 to 0 eV": 1.11, "−0.3 to 0 eV": 0.5, "0 to 0.3 eV": 0.44, "0 to 1.5 eV": 0.52}, "shares_at_the_fermi_level_percent": {"Nb 4d": 34, "W 5d": 27, "Mo 4d": 18, "the rest": 20}, "states_at_the_fermi_level_per_eV_per_atom_of_its_element": {"Nb 4d": 0.42, "W 5d": 0.33, "Mo 4d": 0.34}}, "structure": {"cell": {"a": 4.525, "b": 4.543, "c": 12.82}, "sites": [["Nb", "2a", 0, 0, 0], ["Nb", "4j", 0.5, 0, 0.1269], ["W", "2c", 0.5, 0.5, 0], ["W", "4j", 0.5, 0, 0.3736], ["Mo", "4i", 0, 0, 0.2499]], "relaxed_in": "r²SCAN", "starting_structure": "a calculated one from the Alexandria database"}, "ground_state": {"method": "r²SCAN", "program": "our DFT code", "energy_above_hull_meV_per_atom": 15, "magnetic_order": "none"}, "notes_on_the_results": {"notes": ["Within 1.5 eV of the Fermi level the density of states, per eV and atom and averaged over about 0.1 eV, is highest (1.75) at −1.10 eV. It stays above half of that from −2.78 to −0.48 eV, which reaches beyond those 1.5 eV. Within 1.5 eV of the Fermi level it is lowest (0.40) at +0.30 eV."]}, "run_times": {"this_property": ["Our DFT code, r²SCAN single point with density of states (8 atoms, 8×8×8 k-mesh, 16×16×16 k-mesh for the density of states): 27 s on 16 vCPUs (AMD EPYC)."]}}